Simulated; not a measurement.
{"formula": "Au2Bi3", "space_group": "C2/c", "property": "plasma frequency and Fermi velocity", "method": {"name": "r²SCAN+rVV10", "program": "The DFT code and BoltzTraP2 26.3.1", "known_error": "In our tests on 28 metals, its plasma frequencies missed the measured ones by 13% in the median and were mostly too high, most of all in the magnets Fe and FeSn, at 1.7 and 2.6 times the measured."}, "notes": ["BoltzTraP2 interpolated the bands from 12207 irreducible k-points. The sums over the Fermi surface are at 300 K, without spin–orbit coupling. The plasma frequency is Drude's, unscreened. All electrons are taken to have one mean free path λ, which isn't calculated. Correlations that make electrons heavier are left out."], "values": {"plasma_frequency_eV": 4.73, "rms_fermi_velocity_1e5_m_per_s": 7.42, "resistivity_times_mean_free_path_1e-16_ohm_m2": 17.8, "lowest_plasma_frequency_eV": 4.36, "highest_plasma_frequency_eV": 5.33, "resistivity_times_mean_free_path_along_best_axis_1e-16_ohm_m2": 14.4, "resistivity_times_mean_free_path_along_worst_axis_1e-16_ohm_m2": 20.2}, "structure": {"cell": {"a": 11.404, "b": 7.915, "c": 7.07, "beta": 120.31}, "sites": [["Au", "8f", 0.0842, 0.2461, 0.1467], ["Bi", "4e", 0, 0.5763, 0.25], ["Bi", "8f", 0.1766, 0.0623, 0.5676]], "relaxed_in": "r²SCAN+rVV10", "starting_structure": "a calculated one from the Alexandria database"}, "ground_state": {"method": "r²SCAN+rVV10", "program": "dft", "energy_above_hull_meV_per_atom": 60, "magnetic_order": "none"}, "notes_on_the_results": {"notes": ["The plasma frequency is 5.33 eV at 15° from the normal to the ab plane, 4.44 at 15° from a and 4.36 along b, with a root mean square of 4.73. On their own k-mesh, these sums have 0.43 states per eV and atom at the Fermi level.", "The resistivity times λ is 14.4 × 10⁻¹⁶ Ω m² at 15° from the normal to the ab plane and 20.2 across that direction, with a harmonic mean of 17.8.", "The remaining notes are on the crystal's structure and ground state.", "Another structure of this formula, one from Alexandria in space group P2_1/m, lies 18 meV per atom below the crystal."]}, "run_times": {"this_property": ["r²SCAN+rVV10 single point with band energies, 24 runs (10 atoms, 180 k-points): from 13 s (bands at 76 k-points) to 2.3 min (bands at 1,221 k-points) on 16 vCPUs (Intel Xeon), summing to 24 min.", "BoltzTraP2, band interpolation and Boltzmann transport, 4 runs (10 atoms): from 5 s (5 bands, 76 irreducible k-points) to 12 s (6 bands, 1,539 irreducible k-points) on 4 vCPUs (AMD EPYC), summing to 27 s.", "BoltzTraP2, band interpolation and Boltzmann transport, 2 runs (10 atoms, 6 bands): 53 s (4,357 irreducible k-points) and 4.2 min (12,207 irreducible k-points) on 32 vCPUs.", "Together these used 9.0 vCPU-hours."]}}